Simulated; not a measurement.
{"formula": "BaV2Cl6", "space_group": "P-31m", "property": "refractive index and optical absorption", "method": {"name": "r²SCAN+U+rVV10 by independent particles, moved to HSE06's gap, without excitons, local fields, phonons or spin–orbit coupling", "program": "dft", "known_error": "We have no test on magnets, and in our tests on 54 other crystals with direct gaps over 1.2 eV, it missed the refractive index measured below the gap by 3% on average."}, "notes": ["In a magnet one shift for all transitions is crude, and those within an ion's own shell, which colour many such crystals, are missing.", "The onsets share the error of HSE06's gap. In our tests on 44 magnetic insulators of 3d metals, HSE06 missed the measured gap, mostly an edge of absorption, by 0.7 eV on average, and was usually too wide.", "The remaining notes are on the crystal's structure and ground state.", "In our tests on five chlorides and bromides, the gap in r²SCAN with a U was up to 1.5 eV too narrow.", "r²SCAN+U+rVV10 can choose the wrong magnetic order, or give one to a crystal that really has none."], "caution": "The crystal's structure or ground state is in some doubt; see the notes after the results.", "values": {"refractive_index_at_long_wavelengths": 1.75, "electronic_permittivity": 3.06, "refractive_index_at_589_nm": 1.78, "refractive_index_at_589_nm_by_polarisation": {"across c": 1.78, "along c": 1.77}, "birefringence_at_long_wavelengths": 0.006, "birefringence_at_589_nm": 0.007, "abbe_number": 41, "onset_of_direct_absorption_at_1_per_μm_eV": 4.24, "onset_above_band_gap_eV": 0.11, "onset_of_direct_absorption_at_10_per_μm_eV": 6.93, "direct_absorption_at_589_nm_per_μm": 0, "efficiency_of_an_ideal_solar_cell_0.5_μm_thick_by_direct_absorption_percent": 0.0}, "structure": {"cell": {"a": 6.496, "c": 6.604}, "sites": [["Ba", "1a", 0, 0, 0], ["V", "2d", "1/3", "2/3", 0.5], ["Cl", "6k", 0.37, 0, 0.2854]], "relaxed_in": "r²SCAN+U+rVV10 (U = 1 eV on V)", "starting_structure": "a calculated one from the Alexandria database"}, "ground_state": {"method": "r²SCAN+U+rVV10", "program": "dft", "energy_above_hull_meV_per_atom": 55, "magnetic_order": "ferromagnetic", "kind_of_order_is_decided_in_this_method": false}, "notes_on_the_results": {"notes": ["Every transition is moved up by 1.06 eV, which makes the least direct gap 4.17 eV, as in HSE06. The band gap in HSE06 is 4.14 eV, and without phonons nothing is absorbed between the two.", "The transition across r²SCAN+U+rVV10's least direct gap, at L, is weak: its Kane energy 2|p|²/m is 0.01 eV, as a mean over polarisations (0.02 across c and 0.00 along c). That is summed over the 2 transitions within about 0.03 eV of the lowest. The first transition at that point whose mean Kane energy is 1 eV or more lies 2.72 eV higher.", "The polarisations' onsets lie close together: their spread, from where one reaches 1 per μm to where all do, is 0.01 eV.", "Up to 11 eV, the mean ε₂, smoothed by 0.1 eV, has peaks of 0.27 at 4.6 eV, 0.40 at 5.8 eV, 4.6 at 8.2 eV and 3.7 at 10.4 eV.", "The remaining notes are on the crystal's structure and ground state.", "The magnetic order is undecided, since the lowest states are too close to rank with confidence.", "The gap depends on the order: in r²SCAN+U+rVV10 and on the same k-points, another state, with opposed spins and no net moment, has a gap that is 0.14 eV wider."]}, "run_times": {"this_property": ["HSE06 single point with band energies (9 atoms, 3×3×3 k-mesh, bands at 5 k-points, spin-polarised): 25 s on 16 vCPUs (Intel Xeon).", "r²SCAN+U+rVV10 single point with independent-particle optics (9 atoms, 192 k-points, 101 bands, k·p interpolation between the k-points, spin-polarised): 2.1 min on 4 vCPUs (Intel Xeon).", "r²SCAN+U+rVV10 single point with independent-particle optics (9 atoms, 192 k-points, 1 k-point for the optics, 35 empty bands, spin-polarised): 91 s on 4 vCPUs (Intel Xeon).", "Together these used 21 vCPU-minutes."]}}